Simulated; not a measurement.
{"fragment": "CH3C(CH)CH3", "formula": "C4H7", "face": "Mo(110)", "about": "Part of a network of reactions for the thermal atomic layer deposition of Mo on itself. The slab was cut from the crystal at rev-vdW-DF2's lattice (a = 3.149 Å), and is 6.7 Å thick, with its lowest 50% of atoms held. In rev-vdW-DF2's tests of this slab with Cl, CO and an adatom, a finer k-mesh than the energies' moved an energy of adsorption by up to 0.03 eV (1.5%), a wider cell (where the site was the same) by 0.02 eV (0.8%), and more held layers by 0.02 eV (0.9%), where the percentages are of those energies' mean size. ", "method": "Plane-wave PAW DFT. rev-vdW-DF2 made the structures and vibrations, from starts that learned potentials proposed, and r²SCAN+rVV10, optB88-vdW and RPBE are single points on those structures. optB88-vdW is close kin to rev-vdW-DF2, so their agreement shows little, and RPBE has no dispersion, so it binds large fragments too weakly. A star marks what is adsorbed. Each fragment is alone in its cell on a clean face, where a film that grows is crowded and rough. Energies are electronic, with no zero-point energy unless they say so. The slab is Mo64, with its lowest 32 atoms held, in a cell of 1.12 nm² by 25 Å, with a dipole correction. Its k-mesh is 2×2 shifted for structures and 3×3 for energies, which are extrapolated from a Gaussian smearing of 0.2 eV. Each energy had a search for lower electronic states. rev-vdW-DF2's also tested for a magnet, and the other methods have spin only where it found one. Free molecules and solids were relaxed in rev-vdW-DF2 too, in cells and meshes of their own, and each method has one cutoff for them and the slab. Atoms count as bonded within 1.22 times the sum of their covalent radii plus 0.1 Å, and hollows of different stacking aren't told apart. Wavenumbers are with the slab held still, so by the reduced mass the stretch of a bond to one of its atoms is too low, by up to about half where that atom is much the lighter.", "search": "The learned potential PET-MAD relaxed 112 starts, which were made by docking it at random sites. It then tried 64 changes to the lowest. Another learned potential relaxed 144 more starts. DFT relaxed 5 of the proposed structures.", "known_errors": ["Against 9 binding energies of H, O and small molecules on Ru, Rh and Ir, derived from measurements, the mean absolute error was 0.33 eV (29% of the mean size) in rev-vdW-DF2, 0.49 (43%) in r²SCAN+rVV10, 0.33 (29%) in optB88-vdW and 0.29 (25%) in RPBE. In rev-vdW-DF2, all of them were too strong. RPBE's error is mostly that of NH₃ and two alkanes, which it binds too weakly or not at all. In rev-vdW-DF2, 7 differences between them of over 0.2 eV (0.61 on average) were 25% off, and 100% had the right sign. So rev-vdW-DF2 missed our pass mark (0.2 eV and 25%, with differences under 50% off and 85% right in sign). Trends between faces are barely tested. No measured case had a halogen, a precursor or a large ligand, or was on Mo or a compound.", "A random 75 early fragments were searched again, about three times as hard and from another seed. In rev-vdW-DF2 that found a state over 0.1 eV lower (3% of a mean formation energy) in 6 of them, by at most 0.8 eV. The larger ones among them had had about 50 to 65 starts on PET-MAD, where later ones have 112."], "formation_energy_eV": {"reaction": "4 CH4(g) → CH3C(CH)CH3* + 4.5 H2(g)", "rev-vdW-DF2": 2.0, "r²SCAN+rVV10": 2.26, "optB88-vdW": 2.05, "RPBE": 3.51, "range": "1.51 eV, 62% of their mean size (0.26 eV without RPBE)", "signs": "agree"}, "in_rev-vdW-DF2": {"bonded": "C to 3 Mo; H to 1 Mo (×2); C to 1 Mo", "bonds_to_the_slab_Å": {"C1–Mo(s)": [2.16, 2.25, 2.27], "H2–Mo(s)": [1.99], "C3–Mo(s)": [2.33], "H6–Mo(s)": [2.11]}, "own_bonds_Å": {"C1–H2": 1.17, "C1–C3": 1.45, "C3–C4": 1.51, "C3–C8": 1.52}, "bader_charge_e": -0.86, "bader_charges_e": {"C1": -0.67, "C3": -0.14, "C4": -0.01, "C8": 0.02}, "work_function_eV": {"clean": 4.84, "with_it": 4.37}, "d_band_centre_of_the_bonded_atoms_when_clean_eV": -0.21, "largest_move_of_a_slab_atom_Å": 0.11, "wavenumbers_cm-1": "84 118 158 215 221 235 309 357 429 462 524 673 794 911 952 986 1021 1114 1254 1286 1316 1346 1373 1417 1427 1481 2290 2625 2875 2884 2964 3001 3002", "poses_and_their_eV_above_it_on_the_structures_mesh": [["C to 3 Mo; H to 1 Mo (×2); C to 1 Mo", 0.0], ["C to 3 Mo; H to 1 Mo; C to 1 Mo", 0.01]], "structure_Å": "C1 0.00 0.00 1.51; H2 -0.86 0.65 1.94; C3 1.21 0.26 2.27; C4 2.03 -0.91 2.76; H5 1.60 -1.32 3.70; H6 1.97 -1.83 2.10; H7 3.08 -0.65 2.95; C8 1.22 1.41 3.26; H9 2.25 1.77 3.44; H10 0.62 2.26 2.92; H11 0.81 1.07 4.24; Mo(s) 1.47 0.96 0.07; Mo(s) -0.36 -1.56 0.06; Mo(s) -1.34 1.05 0.05; Mo(s) 2.44 -1.63 0.06"}, "run_times": ["a search for a fragment's poses with the learned potential PET-MAD (75 atoms): 327 s on 16 vCPUs (AMD EPYC).", "relaxations with a learned potential, and not DFT (75 atoms): 17 s on one shared H100.", "rev-vdW-DF2 relaxation of a slab, 6 runs (64 to 75 atoms): 29 to 189 s each on 16 vCPUs (AMD EPYC).", "rev-vdW-DF2 single point on a slab, with a search for lower electronic states, 3 runs (64 to 75 atoms): 20 to 366 s each on 16 vCPUs (AMD EPYC).", "r²SCAN+rVV10 single point on a slab, with a search for lower electronic states, 2 runs (64 to 75 atoms): 166 to 224 s each on 16 vCPUs (AMD EPYC).", "optB88-vdW single point on a slab, with a search for lower electronic states, 2 runs (64 to 75 atoms): 41 to 75 s each on 16 vCPUs (AMD EPYC).", "RPBE single point on a slab, with a search for lower electronic states, 2 runs (64 to 75 atoms): 45 to 62 s each on 16 vCPUs (AMD EPYC).", "rev-vdW-DF2 force constants of an adsorbate by finite differences in the DFT code, 2 runs (75 atoms): 647 to 695 s each on 16 vCPUs (AMD EPYC)."]}